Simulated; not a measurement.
{"formula": "C8H5FeNO2S", "space_group": "P-1", "property": "spin–orbit splittings at the band edges", "method": {"name": "r²SCAN with spin–orbit coupling", "program": "dft", "known_error": "In our tests on 11 semiconductors with no atom heavier than tellurium, r²SCAN's split-off energies were typically 5% under the measured ones (in Carrier and Wei, arXiv:cond-mat/0403409), while its gaps are usually too narrow, and its spin splittings have had only one test against measurement (Sakano et al., arXiv:1205.3005)."}, "notes": ["The bands, and so the gap, were made self-consistent with spin–orbit coupling, with no atom moved.", "The crystal has an inversion, which with time reversal keeps every level twofold, so no band's spins are split.", "Coordinates of k are in the reciprocal axes of the conventional cell.", "The remaining notes are on the crystal's structure and ground state.", "In a crystal of molecules, the gap in r²SCAN+rVV10 was typically 35 to 45% narrower than by G₀W₀ in our tests."], "structure": {"cell": {"a": 6.651, "b": 6.893, "c": 10.668, "alpha": 93.05, "beta": 94.92, "gamma": 117.6}, "sites": [["N", "2i", 0.1113, 0.3435, 0.137], ["H", "2i", 0.2233, 0.5557, 0.9451], ["H", "2i", 0.2694, 0.6895, 0.7122], ["H", "2i", 0.3071, 0.2098, 0.9496], ["H", "2i", 0.3782, 0.4221, 0.5714], ["H", "2i", 0.3967, 0.1262, 0.7176], ["Fe", "2i", 0.0347, 0.2352, 0.7354], ["C", "2i", 0.1082, 0.2494, 0.2253], ["C", "2i", 0.1328, 0.7153, 0.3805], ["C", "2i", 0.1717, 0.8477, 0.1597], ["C", "2i", 0.2729, 0.4875, 0.8678], ["C", "2i", 0.2961, 0.5567, 0.7448], ["C", "2i", 0.3153, 0.3019, 0.8698], ["C", "2i", 0.3532, 0.4149, 0.6698], ["C", "2i", 0.3668, 0.2612, 0.7482], ["O", "2i", 0.2427, 0.6785, 0.4549], ["O", "2i", 0.3085, 0.9056, 0.0921], ["S", "2i", 0.1058, 0.1204, 0.3531]], "relaxed_in": "r²SCAN+rVV10", "starting_structure": "a measured one from the Crystallography Open Database"}, "values": {"r²SCAN_gap_without_the_coupling_eV": 2.64, "r²SCAN_gap_with_the_coupling_eV": 2.64, "valence_top_at": "zone-boundary point k = (0.5, −0.5, 0)", "conduction_bottom_at": "zone-boundary point k = (0.5, 0, 0)", "valence_spin_splitting_meV": 0, "valence_spin_splitting_coefficient_α_eV_Å": 0, "conduction_spin_splitting_meV": 0, "conduction_spin_splitting_coefficient_α_eV_Å": 0}, "ground_state": {"method": "r²SCAN+rVV10", "program": "dft", "energy_above_hull_meV_per_atom": 341, "magnetic_order": "none"}, "notes_on_the_results": {"notes": ["Without the coupling, neither edge is a threefold level that lies clear of the other bands, so no split-off energy is given."]}, "run_times": {"this_property": ["r²SCAN single point, 2 runs (36 atoms): 10 s (24 k-points) and 18 s (108 k-points) on 16 vCPUs (Intel Xeon).", "r²SCAN single point with band energies, 2 runs (36 atoms, 24 k-points): 12 s (bands at 54 k-points) and 30 s (bands at 103 k-points) on 16 vCPUs (Intel Xeon).", "r²SCAN+SOC single point with band energies (36 atoms, 24 k-points, with a search for the band edges over many further k-points): 86 s on 16 vCPUs (Intel Xeon).", "Together these used 42 vCPU-minutes."]}}